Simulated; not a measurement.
{"formula": "SrYS2", "space_group": "P4/mmm", "property": "orbital make-up of the electronic states", "method": {"name": "r²SCAN, with Löwdin's projections of the states", "program": "our DFT code", "known_error": "In our tests on 61 crystals, our DFT code and VASP agreed within 0.05 eV on a centre and 1 point on a share nine times in ten, but another choice of orbitals often changes a share by 10 to 60% of itself, and typically moves a centre by 0.1 eV, or by 0.3 for an early metal's d and 0.7 for a metal's p."}, "notes": ["Our DFT code projects the states on free atoms' orbitals, made orthogonal by Löwdin's method, and our own script averages over energy, so counts and shares are approximate.", "A shell's centre is the mean energy of the middle 80% of its filled states, over all its element's atoms, and its marks are the means around their 10% and 90% points. Its count includes its share of the bonds, so a formally empty shell has one too.", "Energies are from the Fermi level, and states are counted down to −17 eV. A shell may have gaps between its marks, so its centre is a mean and needn't be a level. Weight in a distant band can pull a mark far out, and the centre too.", "Densities of states are of both spins, and are converged to about 5%, except beside narrow peaks and in dips. Those at the Fermi level are averaged over about 0.1 eV, so beside a steep edge they take in its tail.", "The rest of the states lies in shells that aren't named, such as most elements' outer s, or in no orbital, as between the atoms. Most metals' empty p shells aren't projected on, so their neighbours' counts and shares take in part of that weight.", "The empty d shell of Sr is projected on for the shares, and not for the counts.", "The d shells of Sr and Y are wide enough to take in part of the neighbours' states, so their weight in the filled states and at the Fermi level can be too high."], "structure": {"cell": {"a": 4.067, "c": 5.751}, "sites": [["Sr", "1a", 0, 0, 0], ["Y", "1d", 0.5, 0.5, 0.5], ["S", "1b", 0, 0, 0.5], ["S", "1c", 0.5, 0.5, 0]], "relaxed_in": "r²SCAN", "starting_structure": "a calculated one from the Open Quantum Materials Database"}, "values": {"filled_shells": {"Y 4d": {"electrons_per_atom": 2.1, "centre_eV": null, "lower_mark_eV": null, "upper_mark_eV": -0.3}, "S 3p": {"electrons_per_atom": 5.0, "centre_eV": -4.84, "lower_mark_eV": -5.9, "upper_mark_eV": -4.0}}, "states_at_the_fermi_level_per_eV_per_atom": 0.29, "mean_states_per_eV_per_atom_in_ranges_from_the_fermi_level": {"−1.5 to 0 eV": 0.17, "−0.3 to 0 eV": 0.27, "0 to 0.3 eV": 0.32, "0 to 1.5 eV": 0.57}, "shares_at_the_fermi_level_percent": {"Y 4d": 65, "Sr 4d": 20, "S 3p": 8, "the rest": 6}, "states_at_the_fermi_level_per_eV_per_atom_of_its_element": {"Sr 4d": 0.24, "Y 4d": 0.76, "S 3p": 0.05}}, "ground_state": {"method": "r²SCAN", "program": "our DFT code", "energy_above_hull_meV_per_atom": 92, "magnetic_order": "none"}, "notes_on_the_results": {"notes": ["Part of Y 4d lies far down, among the s bands, which pull its lower mark down to −10.5 eV, and can pull its centre too, which comes out at −3.68 eV, so neither is given as a value.", "Within 1.5 eV of the Fermi level the density of states, per eV and atom and averaged over about 0.1 eV, is highest (0.89) at +1.45 eV. Within 1.5 eV of the Fermi level it is lowest (0.009) at the lower end of that range."]}, "run_times": {"this_property": ["Our DFT code, r²SCAN single point with density of states, 2 runs (4 atoms, 486 k-points, 3,072-point k-mesh for the density of states): 28 to 29 s each on 4 vCPUs (Intel Xeon).", "Of these, the runs added for the analysis of the shells (methods run: r²SCAN) used 1.9 vCPU-minutes.", "Of these, the runs added for the analysis of the Fermi level (methods run: r²SCAN) used 1.9 vCPU-minutes.", "A calculation may also rest on runs that weren't added for it."]}}